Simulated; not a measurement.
{"formula": "Cs2Li2PuO6", "space_group": "R-3m", "property": "relaxed structure and formation energy", "method": {"name": "r²SCAN", "program": "dft", "known_error": "On compounds of Pa to Cm in our tests, with or without rVV10, it missed over 50 measured formation enthalpies by 0.07 to 0.08 eV per atom and 147 volumes by 2.2% on average."}, "notes": ["A learned potential took the relaxation's first steps, and DFT finished it. No distortion of lower symmetry was looked for, except any that an order of spins or orbitals brings, so the crystal may be unstable against one.", "The values with spin–orbit coupling rest on a further run, with no atom moved. All the others leave it out. With Pa to Cm we haven't tested the coupling's effect on the formation energy against measurement, and it can differ much between functionals and between programs.", "The hull is built from a list of measured and predicted phases of these elements, in the same method. Most of those were relaxed by a learned potential and then loosely by DFT, which in a few left the potential's cell as it was.", "In our tests the cohesive energies of Th to Cm missed by up to 1 eV per atom.", "The density takes Pu's mass number as 244.", "The formation energy is relative to bcc Cs, bcc Li, distorted δ-Pu (not its usual form, antiferromagnetic in r²SCAN, unlike the real metal) and O₂ molecules.", "Our list of phases has no other structure of this formula, so none was compared.", "Plutonium has no stable isotope, so this crystal is radioactive.", "Its two gaps alone don't show whether spin–orbit coupling has inverted the bands.", "Where empty 5f levels set the gap, that in r²SCAN can be far narrower than a hybrid functional's, and we haven't tested it against measurement.", "With spin–orbit coupling a gap in r²SCAN is usually too narrow, unless the bands are inverted, so it needn't be nearer the real one than the gap without."], "caution": "Some of these results are doubtful; see the notes after them.", "structure": {"cell": {"a": 5.979, "c": 18.497}, "sites": [["Cs", "6c", 0, 0, 0.2161], ["Li", "6c", 0, 0, 0.394], ["Pu", "3a", 0, 0, 0], ["O", "18h", 0.1531, 0.8469, 0.0626]], "relaxed_in": "r²SCAN", "before_relaxation": {"source": "a calculated one from the Alexandria database", "space_group": "R-3m", "cell": {"a": 6.064, "c": 18.768}, "sites": [["Cs", "6c", 0, 0, 0.2161], ["Li", "6c", 0, 0, 0.394], ["Pu", "3a", 0, 0, 0], ["O", "18h", 0.1527, 0.8473, 0.0623]]}}, "values": {"formation_energy_eV_per_atom": -2.057, "energy_above_hull_meV_per_atom": 107, "cohesive_energy_eV_per_atom": 4.31, "band_gap_eV": 0.68, "gap_is_direct": true, "least_direct_gap_eV": 0.68, "density_g_per_cm3": 5.39, "volume_Å3_per_atom": 17.35, "magnetic_order": "none", "formation_energy_with_spin_orbit_eV_per_atom": -2.13, "band_gap_with_spin_orbit_eV": 0.36, "least_direct_gap_with_spin_orbit_eV": 0.36, "dimensions_of_bonding": 3, "is_polar": false, "nearest_neighbours_Å": {"Li–O": 1.87, "Pu–O": 1.96, "Cs–O": 3.16}, "neighbours": {"Cs": "9 O (6 at 3.16 and 3 at 3.25 Å) [3 more O at 3.81 Å]", "Li": "3 O at 1.87 Å [LiO₃ trigonal plane]", "Pu": "6 O at 1.96 Å [PuO₆ octahedron]", "O": "1 Li at 1.87 Å, 1 Pu at 1.96 Å and 3 Cs (2 at 3.16 and 1 at 3.25 Å)"}, "shortest_distances_of_other_pairs_Å": {"Cs–Li": 3.29, "Li–Pu": 3.63, "Cs–Cs": 3.91, "Li–Li": 3.92, "Cs–Pu": 4.0}, "lowest_mixture_of_other_formulas": [{"formula": "Li5PuO6", "space_group": "C2/m", "share_of_atoms": 0.436, "formation_energy_eV_per_atom": -2.358, "structure_is_from": "Alexandria"}, {"formula": "Cs2PuO4", "space_group": "I4/mmm", "share_of_atoms": 0.318, "formation_energy_eV_per_atom": -2.454, "structure_is_from": "the Materials Project"}, {"formula": "CsO2", "space_group": "C2/c", "share_of_atoms": 0.136, "formation_energy_eV_per_atom": -0.957, "structure_is_from": "our own calculations"}, {"formula": "Cs5PuO6", "space_group": "C2/m", "share_of_atoms": 0.109, "formation_energy_eV_per_atom": -2.05, "structure_is_from": "Alexandria"}], "energy_above_that_mixture_meV_per_atom": 107}, "notes_on_the_results": {"notes": ["With a gap as narrow as this crystal's, r²SCAN can put the wrong valley lowest, as it does in Ge.", "Through its 3 O, Li shares corners with 3 Pu. Through its 6 O, Pu shares corners with 6 Li. That count leaves out Cs.", "No moments survive from a start with parallel spins. The first, coarse run had moments, which died in the relaxation.", "The band gap is direct, at a point near k = (0.34, 0, 0.57). The conduction bands are as low at Γ, to within 0.01 eV. Here k is in the reciprocal axes of the conventional cell."]}, "run_times": {"relaxation_and_ground_state": ["The learned potential PET-OMat, first guess at the structure, which DFT may not use (11 atoms): 5 s on 4 vCPUs (AMD EPYC).", "r²SCAN single point, 3 runs (11 atoms): from 9 s (108 k-points) to 23 s (4×4×4 k-mesh, spin-polarised) on 4 vCPUs (Intel Xeon), summing to 50 s.", "r²SCAN single point (11 atoms, 4×4×4 k-mesh, spin-polarised): 13 s on 16 vCPUs (Intel Xeon).", "r²SCAN relaxation, 2 runs (11 atoms, 200 k-points, spin-polarised, 5 steps): 1.7 to 1.8 min each on 16 vCPUs (Intel Xeon).", "r²SCAN single point with band energies, 2 runs (11 atoms, 128 k-points): 17 s (bands at 37 k-points) and 22 s (bands at 90 k-points) on 4 vCPUs (Intel Xeon).", "r²SCAN+SOC single point with band energies, 2 runs (11 atoms, 108 k-points): 25 s (bands at 11 k-points) and 83 s (with a search for the band edges over many further k-points) on 16 vCPUs (Intel Xeon).", "Together these used 94 vCPU-minutes."]}}